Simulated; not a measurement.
{"formula": "Zr2V4Co3C3", "space_group": "C2/c", "property": "relaxed structure and formation energy", "method": {"name": "r²SCAN", "program": "dft", "known_error": "On magnetic metals in our tests, it missed measured formation enthalpies by 0.08 eV per atom and volumes by 2% on average. Its competing phases and elements may have used any of our builds. Put on one zero, their energies agreed within 0.13 meV per atom in nine of ten, but about one magnetic run in fifty ended in another state."}, "notes": ["A learned potential took the relaxation's first steps, and DFT finished it. No distortion of lower symmetry was looked for, except any that an order of spins or orbitals brings, so the crystal may be unstable against one.", "The hull is built from a list of measured and predicted phases of these elements, in the same method. Most of those were relaxed by a learned potential and then loosely by DFT, which in a few left the potential's cell as it was.", "In our tests the cohesive energies of 22 transition metals missed by 0.4 eV per atom on average, and a compound carries its elements' errors in proportion.", "The states at the Fermi level are averaged over about 0.1 eV.", "A label such as V1 counts that element's sites, in the structure's order.", "Our list of phases has no other structure of this formula, so none was compared.", "r²SCAN puts the magnetic metals Cr, Fe and Co too low in energy beside many of their compounds, so one that has been made can seem unstable, most of all where that element is among its competing phases. In our tests, the formation energies of CoSb, Co₂P, Zr₂Co, HfCo₂, FeGe, FeSi and Cr₃Si lay about 0.1 to 0.2 eV per atom above measured ones, but those of Pt's alloys with Cr or Fe (CrPt₃, FePt, FePt₃ and Fe₃Pt) lay about as far below.", "r²SCAN can give a metal moments that are too large, or that the real one lacks, and can choose the wrong order."], "caution": "Some of these results are doubtful; see the notes after them.", "values": {"formation_energy_eV_per_atom": -0.502, "energy_above_hull_meV_per_atom": 28, "cohesive_energy_eV_per_atom": 6.09, "band_gap_eV": 0.0, "states_at_fermi_level_per_eV_per_atom": 0.42, "unenhanced_sommerfeld_coefficient_mJ_per_K2_per_mol_of_atoms": 0.99, "density_g_per_cm3": 6.9, "volume_Å3_per_atom": 12.02, "magnetic_order": "antiferromagnetic", "kind_of_order_is_decided_in_this_method": false, "net_moment_μB_per_formula_unit": 0.0, "dimensions_of_bonding": 3, "is_polar": false, "nearest_neighbours_Å": {"V–C": 2.0, "Zr–C": 2.31, "V–Co": 2.53}, "neighbours": {"Zr": "3 C at 2.31 Å, 8 V at 2.95 to 3.08 Å, 6 Co at 2.99 to 3.11 Å and 2 Zr at 3.24 and 3.46 Å", "V1 and V2": "3 C at 2.00 to 2.02 Å, 3 Co at 2.53 to 2.57 Å, 5 V at 2.74 to 3.01 Å and 4 Zr at 2.95 to 3.08 Å", "Co1 and Co2": "4 V at 2.53 to 2.57 Å, 4 Co at 2.57 to 2.60 Å and 4 Zr at 2.99 to 3.11 Å", "C1 and C2": "4 V at 2.00 to 2.02 Å and 2 Zr at 2.31 Å [CV₄Zr₂ octahedron, angles 86 to 97°]"}, "lowest_mixture_of_other_formulas": [{"formula": "V2C", "space_group": "Pnma", "share_of_atoms": 0.386, "formation_energy_eV_per_atom": -0.572, "structure_is_by_analogy": true}, {"formula": "ZrC", "space_group": "Fm-3m", "share_of_atoms": 0.242, "formation_energy_eV_per_atom": -1.003, "structure_is_from": "the Materials Project"}, {"formula": "Zr6Co23", "space_group": "Fm-3m", "share_of_atoms": 0.22, "formation_energy_eV_per_atom": -0.195, "structure_is_from": "the Materials Project"}, {"formula": "VCo", "space_group": "Pm-3m", "share_of_atoms": 0.151, "formation_energy_eV_per_atom": -0.155, "structure_is_from": "the Materials Project"}], "energy_above_that_mixture_meV_per_atom": 28}, "structure": {"cell": {"a": 8.986, "b": 5.132, "c": 12.899, "beta": 104.1}, "sites": [["Zr", "8f", 0.0391, 0.0819, 0.8793], ["V", "8f", 0.1116, 0.4086, 0.0848], ["V", "8f", 0.2238, 0.4197, 0.4153], ["Co", "4e", 0, 0.4191, 0.25], ["Co", "8f", 0.251, 0.338, 0.7497], ["C", "4c", 0.25, 0.25, 0], ["C", "8f", 0.0863, 0.2581, 0.5004]], "relaxed_in": "r²SCAN", "before_relaxation": {"source": "a calculated one from the Open Quantum Materials Database", "space_group": "C2/c", "cell": {"a": 8.908, "b": 5.136, "c": 12.859, "beta": 103.68}, "sites": [["Zr", "8f", 0.0405, 0.0826, 0.8773], ["V", "8f", 0.1119, 0.4096, 0.0857], ["V", "8f", 0.2251, 0.4189, 0.4142], ["Co", "4e", 0, 0.4134, 0.25], ["Co", "8f", 0.2498, 0.3354, 0.7502], ["C", "4c", 0.25, 0.25, 0], ["C", "8f", 0.0856, 0.2567, 0.4998]]}}, "notes_on_the_results": {"notes": ["Through its 3 C, Zr shares edges with 1 Zr and 2 V, and corners with 1 Zr (Zr–C–Zr 180°) and 8 V. Through its 3 C, each V shares edges with 1 Zr and 2 V, and corners with 4 Zr and 5 V (V–C–V 93 to 180°). That count leaves out Co.", "The formation energy is relative to ω-Zr (lower in r²SCAN than its usual form), bcc V, ferromagnetic fcc Co (lower in r²SCAN than its usual form) and graphite.", "The V₂C in the mixture lies 9 meV per atom below a measured form, which is in space group Pbcn (COD 1533881).", "The magnetic order is undecided, since the lowest states are too close to rank with confidence.", "A non-collinear magnetic order, of which none was calculated, is likely to be lower."]}, "run_times": {"relaxation_and_ground_state": ["The learned potential PET-OMat, first guess at the structure, which DFT may not use (24 atoms): 16 s on 4 vCPUs (Intel Xeon).", "r²SCAN single point (24 atoms, 36 k-points, spin-polarised): 69 s on 4 vCPUs (Intel Xeon).", "r²SCAN single point, 25 runs: from 10 s (24 atoms, 160 k-points, light settings) to 6.0 min (48 atoms, 80 k-points, spin-polarised, light settings) on 16 vCPUs, summing to 33 min.", "r²SCAN relaxation, 5 runs (24 atoms, spin-polarised): from 52 s (144 k-points, 6 steps) to 89 s (147 k-points, 5 steps) on 16 vCPUs, summing to 6.0 min.", "r²SCAN single point with band energies (24 atoms, 300 k-points, bands at 234 k-points, spin-polarised): 2.5 min on 16 vCPUs (AMD EPYC).", "Together these used 11 vCPU-hours."]}}